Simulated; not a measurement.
{"formula": "Ca3Cu4Ga2", "space_group": "C2/m", "property": "plasma frequency and Fermi velocity", "method": {"name": "r²SCAN", "program": "The DFT code and BoltzTraP2 26.3.1", "known_error": "In our tests on 28 metals, its plasma frequencies missed the measured ones by 13% in the median and were mostly too high, most of all in the magnets Fe and FeSn, at 1.7 and 2.6 times the measured."}, "notes": ["BoltzTraP2 interpolated the bands from 2664 irreducible k-points. The sums over the Fermi surface are at 300 K, without spin–orbit coupling. The plasma frequency is Drude's, unscreened. All electrons are taken to have one mean free path λ, which isn't calculated. Correlations that make electrons heavier are left out."], "caution": "The crystal's structure or ground state is in some doubt; see the notes after the results.", "values": {"plasma_frequency_eV": 3.8, "rms_fermi_velocity_1e5_m_per_s": 4.55, "resistivity_times_mean_free_path_1e-16_ohm_m2": 17.8, "lowest_plasma_frequency_eV": 3.01, "highest_plasma_frequency_eV": 4.46, "resistivity_times_mean_free_path_along_best_axis_1e-16_ohm_m2": 12.8, "resistivity_times_mean_free_path_along_worst_axis_1e-16_ohm_m2": 25.9}, "structure": {"cell": {"a": 10.494, "b": 4.329, "c": 8.3, "beta": 109.94}, "sites": [["Ca", "2a", 0, 0, 0], ["Ca", "4i", 0.3663, 0, 0.3054], ["Cu", "4i", 0.0994, 0, 0.4288], ["Cu", "4i", 0.2708, 0, 0.9319], ["Ga", "4i", 0.3358, 0, 0.6687]], "relaxed_in": "r²SCAN", "starting_structure": "a calculated one from the Alexandria database"}, "ground_state": {"method": "r²SCAN", "program": "dft", "energy_above_hull_meV_per_atom": 63, "magnetic_order": "none"}, "notes_on_the_results": {"notes": ["The plasma frequency is 4.46 eV along b, 3.78 at 3° from c and 3.01 at 3° from the normal to the bc plane, with a root mean square of 3.80. On their own k-mesh, these sums have 0.52 states per eV and atom at the Fermi level.", "The resistivity times λ is 12.8 × 10⁻¹⁶ Ω m² along b, 19.2 at 9° from c and 25.9 at 9° from the normal to the bc plane, with a harmonic mean of 17.8.", "The remaining notes are on the crystal's structure and ground state.", "The crystal lies 63 meV per atom above another structure of this formula, one from OQMD in space group C2/m too but with its atoms arranged differently."]}, "run_times": {"this_property": ["r²SCAN single point with band energies, 8 runs (9 atoms, 288 k-points): from 14 s (bands at 349 k-points) to 28 s (bands at 1,332 k-points) on 16 vCPUs, summing to 3.0 min.", "BoltzTraP2, band interpolation and Boltzmann transport, 4 runs (9 atoms, 6 bands): from 4 s (134 irreducible k-points) to 33 s (2,664 irreducible k-points) on 4 vCPUs (Intel Xeon), summing to 49 s.", "Together these used 51 vCPU-minutes."]}}